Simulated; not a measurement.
{"formula": "Mg2Ni3Si", "space_group": "R-3m", "property": "optical response and colour of a metal", "method": {"name": "r²SCAN", "program": "dft", "known_error": "In our tests on 21 metals, its reflectance near 633 nm missed the measured one by 4 percentage points in the median, but by 19 to 28 in copper, TiN and AuAl₂, and in an earlier test by 38 in VN."}, "notes": ["The spectrum is that of independent particles, without local fields or spin–orbit coupling. The free electrons' damping isn't calculated, but taken as 0.1 eV. The transitions between bands are smeared by 0.1 eV, and their lifetimes, which would smooth peaks and dips, are left out.", "A reflectance is a flat surface's at normal incidence, and the colour is that of its mirror reflection in daylight. They and ε are means over polarisations. The film is free-standing and has that mean ε, and the sunlight is AM1.5G. The sphere is far smaller than the wavelength, and a value for a range is a mean over photon energy.", "The lowest plasmon is taken as the first energy at which ε₁ rises through zero with an ε₂ under 2, or under 5 if that zero is sharp. The strongest peak of energy loss can lie far higher. Over 8 eV ε₁ often grazes zero, so the plasmon can be many eV wide, and another zero could have counted. Its energy hasn't been tested against measurement."], "values": {"unscreened_plasma_energy_of_free_electrons_eV": 3.77, "least_unscreened_plasma_energy_over_polarisations_eV": 2.71, "polarisation_of_plasmon_and_onset": "along c", "lowest_plasmon_eV": 17.42, "interband_onset_eV": null, "reflectance_percent": {"450 nm": 51, "550 nm": 55, "633 nm": 64, "650 nm": 65}, "permittivity_at_633_nm": {"ε1": -9.9, "ε2": 16}, "interband_ε2": {"0.5 eV": 76, "0.75 eV": 56, "1 eV": 52, "1.25 eV": 42, "1.5 eV": 26, "2 eV": 15, "3 eV": 9.5, "5 eV": 7.6}, "plasmonic_quality_−ε1/ε2_at_633_nm": 0.62, "colour_CIELAB": {"L*": 80, "a*": 3, "b*": 6, "C*": 7}, "sunlight_absorbed_by_an_opaque_piece_percent": 37, "daylight_through_a_10_nm_film_percent": 30, "width_of_hyperbolic_range_eV": 0.0, "absorption_of_a_small_sphere_in_water_um2_per_um3": {"400 to 700 nm": 20, "700 to 1350 nm": 4.1}, "mean_interband_ε2_from_800_to_2500_nm": 49}, "structure": {"cell": {"a": 4.947, "c": 10.98}, "sites": [["Mg", "6c", 0, 0, 0.3747], ["Ni", "9d", 0.5, 0, 0.5], ["Si", "3a", 0, 0, 0]], "relaxed_in": "r²SCAN", "starting_structure": "a calculated one from the Materials Project"}, "ground_state": {"method": "r²SCAN", "program": "dft", "energy_above_hull_meV_per_atom": 0, "magnetic_order": "none"}, "notes_on_the_results": {"notes": ["The free electrons' plasma energy is 3.77 eV (2.7 across c and 5.3 along c). The plasmon is given for light polarised along c, where the crystal conducts best. With the transitions between bands, the lowest plasmon lies at 17.42 eV, where that polarisation's ε₁ rises through zero and ε₂, with the free electrons' part, is 0.65.", "For light polarised along c, the ε₂ of the transitions between bands is already over 1 at 0.3 eV, the lowest energy that is looked at, so no onset is given. A clear window, in which it stays under 1 just above the plasmon, is looked for only where the plasmon lies under 5 eV.", "At 633 nm, by axis, ε is −6.9 + 15i across c and −16 + 18i along c. Depending on the polarisation, it reflects 60% across c and 72% along c, a contrast of 12 points.", "The absorption of a small sphere of it in water has no strong, clear peak between 0.5 and 5 eV, but rises to 69 μm² per μm³ by 5 eV. The sphere's plasmon needs ε₁ near −3.5 and a small ε₂.", "From 3.01 eV to 4.52 eV, ε₁ is negative for one polarisation and positive for another, and that is the widest of several such stretches. But to count as hyperbolic it has to be larger in size than ε₂ in both, and no such range is 0.05 eV wide. Within that stretch it comes nearest at 3.72 eV, where ε is 2.9 + 8.5i across c and −5.2 + 7.5i along c."]}, "run_times": {"this_property": ["r²SCAN single point with independent-particle optics (6 atoms, 784 k-points, 41 empty bands): 5.9 min on 4 vCPUs (AMD EPYC)."]}}